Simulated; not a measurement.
{"formula": "NaHf2Te4", "space_group": "P2/m", "property": "plasma frequency and Fermi velocity", "method": {"name": "r²SCAN+rVV10", "program": "Our DFT code and BoltzTraP2 26.3.1", "known_error": "In our tests on 28 metals, its plasma frequencies missed the measured ones by 13% in the median and were mostly too high, most of all in the magnets Fe and FeSn, at 1.7 and 2.6 times the measured."}, "notes": ["BoltzTraP2 interpolated the bands from 710 irreducible k-points. The sums over the Fermi surface are at 300 K, without spin–orbit coupling. The plasma frequency is Drude's, unscreened. All electrons are taken to have one mean free path λ, which isn't calculated. Correlations that make electrons heavier are left out."], "structure": {"cell": {"a": 6.925, "b": 4.01, "c": 7.673, "beta": 90.05}, "sites": [["Na", "1a", 0, 0, 0], ["Hf", "1c", 0, 0, 0.5], ["Hf", "1h", 0.5, 0.5, 0.5], ["Te", "2m", 0.3361, 0, 0.2735], ["Te", "2n", 0.17, 0.5, 0.7271]], "relaxed_in": "r²SCAN+rVV10", "starting_structure": "a calculated one from the Alexandria database"}, "values": {"plasma_frequency_eV": 3.0, "rms_fermi_velocity_1e5_m_per_s": 5.48, "resistivity_times_mean_free_path_1e-16_ohm_m2": 30.6, "lowest_plasma_frequency_eV": 0.78, "highest_plasma_frequency_eV": 3.71, "resistivity_times_mean_free_path_along_best_axis_1e-16_ohm_m2": 19.8, "resistivity_times_mean_free_path_along_worst_axis_1e-16_ohm_m2": 431}, "ground_state": {"method": "r²SCAN+rVV10", "program": "our DFT code", "energy_above_hull_meV_per_atom": 0, "magnetic_order": "none"}, "repeats": [{"of": "a sum over the Fermi surface", "report": ["Fermi surface at 300 K, on the structure that our DFT code relaxed, by BoltzTraP2 on VASP's bands in r²SCAN+rVV10 without spin–orbit coupling.", "The plasma frequency is 3.70 eV along b, 3.54 along a and 0.79 along c, with a root mean square of 2.99. The root-mean-square velocity is 5.45 × 10⁵ m/s. On its own k-mesh and at 300 K, this sum has 0.35 states per eV and atom at the Fermi level.", "With one mean free path for all electrons, the resistivity times that path is 19.8 × 10⁻¹⁶ Ω m² along b, 22.2 along a and 421 along c, with a harmonic mean of 30.6.", "Each run chooses its own uniform k-mesh, which here has 2,660 points, so part of any difference from another run may be the mesh's."], "run_times": {"this_calculation": ["BoltzTraP2, band interpolation and Boltzmann transport, 3 runs (7 atoms, 2 bands): from 2 s (104 irreducible k-points) to 4 s (710 irreducible k-points) on 4 vCPUs (AMD EPYC), summing to 9 s."]}}], "notes_on_the_results": {"notes": ["The plasma frequency is 3.71 eV along b, 3.56 along a and 0.78 along c, with a root mean square of 3.00. On their own k-mesh, these sums have 0.35 states per eV and atom at the Fermi level.", "The resistivity times λ is 19.8 × 10⁻¹⁶ Ω m² along b, 22.2 along a and 431 along c, with a harmonic mean of 30.6."]}, "run_times": {"this_property": ["Our DFT code, r²SCAN+rVV10 single point with band energies, 5 runs (7 atoms, 210 k-points): from 10 s (bands at 104 k-points) to 22 s (bands at 320 k-points) on 16 vCPUs (Intel Xeon), summing to 79 s.", "BoltzTraP2, band interpolation and Boltzmann transport, 3 runs (7 atoms, 2 bands): from 2 s (104 irreducible k-points) to 5 s (710 irreducible k-points) on 4 vCPUs (AMD EPYC), summing to 10 s.", "Together these used 22 vCPU-minutes."]}}